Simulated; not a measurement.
{"formula": "DySe", "space_group": "Fm-3m", "property": "surface energy and work function", "of": {"face": "(1 1 0)", "termination": "DySe, with DySe at 2.03 Å beneath it as cut"}, "method": {"name": "r²SCAN on a slab", "program": "our DFT code", "known_error": "In our r²SCAN tests, work functions were 0.2 eV too low on average and up to 0.7 (37 faces of 16 crystals), and five elements' mean surface energies within 21% of measurement; compounds' are untested."}, "notes": ["The surface stress is rough: in our test on one face of a metal, it went from 0.8 to 1.9 N/m with the mesh and the thickness.", "The cut breaks 17.2 Dy–Se (2.87 Å) bonds per nm², for the two new faces together.", "The slab is bare and stoichiometric. A learned potential (PET-OMat) chose its cut and starting positions, from which r²SCAN relaxed it. A reconstruction may have been missed, and no other thickness was tried.", "The remaining notes are on the crystal's structure and ground state.", "Dy is calculated as trivalent, with its 4f electrons held in the core, so their moment and levels are left out. Its PAW file is pslibrary's, regenerated with an added f projector that was set by agreement with VASP."], "structure": {"cell": {"a": 5.732}, "sites": [["Dy", "4a", 0, 0, 0], ["Se", "4b", 0.5, 0.5, 0.5]], "relaxed_in": "r²SCAN", "starting_structure": "a calculated one from the Materials Project", "slab": {"atoms": 16, "thickness_A": 16.2, "surface_cell": {"a": 4.05, "b": 5.73, "gamma": 90.0}}}, "values": {"surface_energy_J_per_m2": 0.98, "work_function_eV": 2.86, "tensile_surface_stress_averaged_over_directions_N_per_m": 1.3, "outer_atoms_move_out_from_slab_middle_A": {"Dy": -0.23, "Se": 0.12}}, "ground_state": {"method": "r²SCAN", "program": "our DFT code", "energy_above_hull_meV_per_atom": 0, "magnetic_order_without_4f_moments": "none"}, "notes_on_the_results": {"notes": ["Another cut of this face gives 0.84 J/m²."]}, "run_times": {"this_property": ["The learned potential PET-OMat, first guess at the structure, which DFT may not use (2 atoms): 15 s on 4 vCPUs (AMD EPYC).", "The learned potential PET-OMat, screening and relaxations of candidate slabs, 3 runs (at most 112 atoms): from 15 s (1 face) to 48 s (7 faces) on 16 vCPUs, summing to 85 s.", "Our DFT code, r²SCAN relaxation in a fixed cell (10 atoms, 81 k-points, cell with vacuum, 5 steps): 40 s on 4 vCPUs (Intel Xeon Platinum 8223CL).", "Our DFT code, r²SCAN relaxation in a fixed cell, 4 runs (cell with vacuum): from 11 s (10 atoms, 81 k-points, 5 steps) to 79 s (32 atoms, 35 k-points, 6 steps) on 16 vCPUs (AMD EPYC), summing to 2.6 min.", "Our DFT code, r²SCAN single point, 7 runs: from 20 s (10 atoms, 196 k-points, cell with vacuum) to 72 s (4 atoms, 2,240 k-points) on 4 vCPUs, summing to 4.8 min.", "Our DFT code, r²SCAN single point, 3 runs (cell with vacuum): from 31 s (16 atoms, 140 k-points) to 42 s (20 atoms, 112 k-points) on 16 vCPUs (AMD EPYC), summing to 1.9 min.", "Together these used 2.0 vCPU-hours.", "These runs were for 5 cuts of its faces together."]}}